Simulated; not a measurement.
{"formula": "VSbSe4", "space_group": "C2/m", "property": "altermagnetism and spin splitting", "method": {"name": "r²SCAN+rVV10", "program": "dft", "known_error": "Its classing of a given order agreed with a second analysis for all 137 antiferromagnets in our tests, so it is as sure as the calculated order and structure."}, "notes": ["The values leave out spin–orbit coupling.", "The remaining notes are on the crystal's structure and ground state.", "The ground state's two gaps alone don't show whether spin–orbit coupling has inverted the bands.", "r²SCAN+rVV10 can choose the wrong magnetic order, or give one to a crystal that really has none."], "caution": "The crystal's structure or ground state is in some doubt; see the notes after the results.", "structure": {"cell": {"a": 12.345, "b": 3.654, "c": 6.561, "beta": 98.95}, "sites": [["V", "2a", 0, 0, 0], ["Sb", "2d", 0, 0.5, 0.5], ["Se", "4i", 0.1262, 0, 0.3465], ["Se", "4i", 0.3808, 0, 0.1223]], "relaxed_in": "r²SCAN+rVV10", "starting_structure": "a calculated one from the Alexandria database"}, "values": {"is_altermagnet": false, "largest_spin_moment_within_a_sphere_μB": 1.53}, "ground_state": {"method": "r²SCAN+rVV10", "program": "dft", "energy_above_hull_meV_per_atom": 14, "magnetic_order": "antiferromagnetic"}, "notes_on_the_results": {"notes": ["In the calculated order, spins are opposed in all of the V–V pairs at 3.65 Å. The real crystal's pattern can be another.", "It isn't an altermagnet, since a translation takes one spin's atoms to the other's, which makes the two spins' bands the same at every k-point. None of the orders that were searched is one.", "The remaining notes are on the crystal's structure and ground state.", "Calculated moments can open a gap as narrow as this crystal's in one that is really a metal, as r²SCAN's do in TaSe₂, though a real gap may also be wider."]}}